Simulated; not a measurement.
{"formula": "CaFeInO4", "space_group": "Cmcm", "property": "relaxed structure and formation energy", "method": {"name": "r²SCAN+U (U = 2.5 eV on Fe)", "program": "dft", "known_error": "On oxides and halides with a U in our tests, it missed measured formation enthalpies by 0.03 eV per atom and volumes by 1% on average. Its competing phases and elements may have used any of our builds. Put on one zero, their energies agreed within 0.13 meV per atom in nine of ten, but about one magnetic run in fifty ended in another state."}, "notes": ["A learned potential took the relaxation's first steps, and DFT finished it. No distortion of lower symmetry was looked for, except any that an order of spins or orbitals brings, so the crystal may be unstable against one.", "The hull is built from a list of measured and predicted phases of these elements, in the same method. Most of those were relaxed by a learned potential and then loosely by DFT, which in a few left the potential's cell as it was.", "The energies of the metals with a U, and of O₂, F₂ and Cl₂, each have a shift that is fitted to measured formation enthalpies.", "A label such as O1 counts that element's sites, in the structure's order.", "The formation energy is relative to fcc Ca, Fe's fitted energy, tetragonal In and O₂'s fitted energy.", "Our list of phases has no other structure of this formula, so none was compared.", "Its gap is called direct or indirect in the zone of the magnetic cell, which is twice as large as the crystal's primitive cell and folds its bands.", "In our tests on oxides, the gap in r²SCAN with a U missed measured ones by 0.5 eV on average, and was about as often too wide as too narrow.", "r²SCAN+U can choose the wrong magnetic order, or give one to a crystal that really has none."], "structure": {"cell": {"a": 6.122, "b": 9.593, "c": 6.683}, "sites": [["Ca", "4a", 0, 0, 0], ["Fe", "4c", 0, 0.3526, 0.25], ["In", "4c", 0, 0.6561, 0.25], ["O", "8f", 0, 0.2432, 0.0185], ["O", "8g", 0.2291, 0.4898, 0.25]], "relaxed_in": "r²SCAN+U (U = 2.5 eV on Fe)", "before_relaxation": {"source": "a calculated one from the Alexandria database", "space_group": "Cmcm", "cell": {"a": 6.206, "b": 9.714, "c": 6.746}, "sites": [["Ca", "4a", 0, 0, 0], ["Fe", "4c", 0, 0.3532, 0.25], ["In", "4c", 0, 0.6554, 0.25], ["O", "8f", 0, 0.243, 0.0187], ["O", "8g", 0.2295, 0.4894, 0.25]]}}, "values": {"formation_energy_eV_per_atom": -2.143, "energy_above_hull_meV_per_atom": 128, "band_gap_eV": 2.09, "gap_is_direct": true, "least_direct_gap_eV": 2.09, "density_g_per_cm3": 4.65, "volume_Å3_per_atom": 14.02, "magnetic_order": "antiferromagnetic", "kind_of_order_is_decided_in_this_method": true, "net_moment_μB_per_formula_unit": 0.0, "dimensions_of_bonding": 3, "is_polar": false, "nearest_neighbours_Å": {"Fe–O": 1.87, "In–O": 2.04, "Ca–O": 2.34}, "neighbours": {"Ca": "6 O (2 at 2.34 and 4 at 2.36 Å) [CaO₆ octahedron]", "Fe": "4 O (2 at 1.87 and 2 at 1.92 Å) [FeO₄ tetrahedron, angles 94 to 113°]", "In": "4 O (2 at 2.04 and 2 at 2.12 Å) [InO₄, with angles of 83, 111 and 123°]", "O1": "1 Fe at 1.87 Å, 1 In at 2.04 Å (Fe–O–In 118°) and 1 Ca at 2.34 Å", "O2": "1 Fe at 1.92 Å, 1 In at 2.12 Å and 2 Ca at 2.36 Å"}, "shortest_distances_of_other_pairs_Å": {"Fe–In": 2.91, "Ca–Ca": 3.34, "Ca–In": 3.7, "Ca–Fe": 3.76}, "lowest_mixture_of_other_formulas": [{"formula": "CaFe2O4", "space_group": "Pnma", "share_of_atoms": 0.5, "formation_energy_eV_per_atom": -2.192, "structure_is_from": "the Materials Project"}, {"formula": "CaIn2O4", "space_group": "Pnma", "share_of_atoms": 0.5, "formation_energy_eV_per_atom": -2.349, "structure_is_by_analogy": true}], "energy_above_that_mixture_meV_per_atom": 128}, "notes_on_the_results": {"notes": ["Through its 6 O, Ca shares edges with 2 Ca, and corners with 6 Fe and 6 In. Through its 4 O, Fe shares an edge with 1 In, and corners with 6 Ca and 2 In. Through its 4 O, In shares an edge with 1 Fe, and corners with 6 Ca and 2 Fe.", "Occupations of the d shells' natural orbitals, out of 1 for each spin, with U = 2.5 eV on Fe: Fe, majority 1.00 × 2, 0.99 × 3 and minority 0.24, 0.21, 0.20, 0.14, 0.09."]}, "run_times": {"relaxation_and_ground_state": ["The learned potential PET-OMat, first guess at the structure, which DFT may not use (14 atoms): 9 s on 4 vCPUs (AMD EPYC).", "r²SCAN+U single point, 13 runs: from 6 s (14 atoms, 32 k-points, spin-polarised, light settings) to 17 s (28 atoms, 18 k-points, spin-polarised, light settings) on 4 vCPUs (AMD EPYC), summing to 2.4 min.", "r²SCAN+U single point, 4 runs (spin-polarised): from 7 s (28 atoms, 18 k-points, light settings) to 11 s (28 atoms, 24 k-points, light settings) on 16 vCPUs (AMD EPYC), summing to 37 s.", "r²SCAN+U relaxation (14 atoms, 48 k-points, spin-polarised, 5 steps): 11 s on 16 vCPUs (AMD EPYC).", "r²SCAN+U single point with band energies, 2 runs (28 atoms, 96 k-points, spin-polarised): 24 s (bands at 24 k-points) and 73 s (bands at 78 k-points) on 16 vCPUs.", "Together these used 49 vCPU-minutes."]}}